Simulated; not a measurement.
{"material": "amorphous La₀.₇Ta₀.₃O₁.₈ on 4H-SiC", "family": "amorphous insulators on GaN and silicon carbide", "design": {"channel": "4H-SiC", "host": "La", "guest": "Ta", "share": 0.3, "nitrogen": 0}, "what": "one cell of amorphous La₀.₇Ta₀.₃O₁.₈", "formula": "La24Ta10O61", "method": "Quenched from the melt with the learned potential PET-MAD, which also gave the vibrations, and relaxed with its cell in r²SCAN (our DFT code). The gap with vibrations is from one snapshot, so its difference from the gap at rest is noisy. A gap is at Γ. It passes over one filled level for every 20 anions, and up to as many empty ones that are spread over fewer than ten atoms. The optical permittivity is from r²SCAN in VASP.", "check_against_measurements": {"summary": "Barriers for holes were compared with 18 photoemission values from three groups, mostly of simple oxides on GaN. A change of insulator within one group's values was 0.63 eV off, against 1.03 eV for predicting no change, but among the metal oxides alone it was hardly better than predicting no change. Barriers for electrons failed the same check (1.6 eV off, no better than no change), and oxynitrides, the interface's own dipole and the other properties are unchecked.", "properties": {"barrier for holes": {"bar": "missed, with an error in a change of 0.63 eV, where 0.5 was allowed and predicting no change gives 1.03", "least_change_taken_as_resolved": "0.65 eV"}}, "failed": {"barrier for electrons": "an error in a change of 1.63 eV, against a bar of 0.50 and 1.60 for predicting no change"}}, "known_limit": "Against 12 measured cases on GaN and SiC, ten of this method's conduction edges were within about 0.8 eV, as often high as low. MgO's was about 3 eV too low, and that of an oxide of Al and Ti 1.5 eV too high. So a change in the barrier for electrons between insulators was no better than predicting none.", "caveats": ["By our own rule, a cell is partly crystallised if its cations' strongest Bragg peak is over half a perfect crystal's. Glassy ones have 0.15 to 0.4 of it, and some lie between.", "The hybrid's gaps of these glasses can miss those of real films by about 2 eV either way. Silica's is 9.9 eV against a measured 8.9 (Afanas'ev and Stesmans, 2000), and MgO's barriers on GaN are 2.3 eV for holes and 0.1 for electrons, against a measured 1.2 and 2.8 (Supardan and colleagues, 2019)."], "quench_ps": 13.8, "partly_crystallised": false, "density_g_cm3": 6.661, "optical_permittivity_zz": 4.071, "gap_ev": {"r2scan": 4.095, "hse06": 5.133, "dielectric_dependent_pbe0": 5.842, "dielectric_dependent_pbe0_with_vibrations": 5.684}, "cations": {"La": {"anions_around": 7.083, "median_bond_angstrom": 2.503}, "Ta": {"anions_around": 5.7, "median_bond_angstrom": 1.963}}, "largest_force_left_ev_angstrom": 0.03, "structure_from_learned_potential": {"lattice_angstrom": [[11.548, 0.0, 0.0], [0.0, 11.548, 0.0], [0.0, 0.0, 11.548]], "sites_fractional": [["O", 0.7712, 0.1863, 0.1423], ["La", 0.7461, 0.5062, 0.3981], ["O", 0.053, 0.3736, 0.9753], ["O", 0.9625, 0.8503, 0.1804], ["La", 0.6678, 0.2489, 0.8338], ["O", 0.2254, 0.4893, 0.7093], ["O", 0.5216, 0.8288, 0.691], ["O", 0.1119, 0.3069, 0.301], ["O", 0.1635, 0.6067, 0.5185], ["O", 0.7577, 0.6697, 0.5791], ["O", 0.2988, 0.3496, 0.9231], ["O", 0.9946, 0.9836, 0.9897], ["O", 0.6406, 0.4457, 0.9222], ["La", 0.6539, 0.8498, 0.2188], ["La", 0.697, 0.5462, 0.0877], ["La", 0.1901, 0.9916, 0.8816], ["O", 0.8184, 0.1689, 0.6349], ["Ta", 0.9082, 0.289, 0.5567], ["O", 0.6188, 0.6708, 0.3102], ["O", 0.4707, 0.2936, 0.7733], ["La", 0.9033, 0.7802, 0.9738], ["La", 0.3663, 0.7714, 0.0674], ["La", 0.4447, 0.5018, 0.9011], ["O", 0.9971, 0.8463, 0.7643], ["O", 0.9828, 0.8051, 0.517], ["O", 0.076, 0.2665, 0.5797], ["O", 0.8185, 0.9029, 0.3518], ["O", 0.5223, 0.8756, 0.0712], ["O", 0.1985, 0.9086, 0.0842], ["O", 0.142, 0.508, 0.153], ["Ta", 0.0103, 0.5092, 0.0479], ["La", 0.1221, 0.6646, 0.7681], ["O", 0.5894, 0.0515, 0.2858], ["La", 0.2354, 0.8136, 0.4516], ["O", 0.3205, 0.0061, 0.4934], ["O", 0.5316, 0.1412, 0.5054], ["La", 0.4577, 0.5255, 0.2873], ["Ta", 0.8626, 0.0915, 0.0452], ["O", 0.9214, 0.3721, 0.7042], ["O", 0.1193, 0.9822, 0.3207], ["O", 0.9493, 0.1627, 0.4343], ["O", 0.8521, 0.1728, 0.9093], ["Ta", 0.4438, 0.0159, 0.3701], ["Ta", 0.9467, 0.7969, 0.3576], ["O", 0.5166, 0.2011, 0.9858], ["O", 0.3349, 0.4108, 0.4924], ["Ta", 0.074, 0.9654, 0.1672], ["La", 0.0755, 0.5281, 0.3489], ["Ta", 0.3806, 0.2112, 0.8947], ["O", 0.91, 0.4729, 0.1793], ["O", 0.0796, 0.1229, 0.7847], ["Ta", 0.4004, 0.7472, 0.7748], ["O", 0.3733, 0.6576, 0.4531], ["La", 0.4672, 0.0214, 0.6559], ["La", 0.5651, 0.7196, 0.5169], ["O", 0.7815, 0.7664, 0.8026], ["La", 0.6181, 0.8781, 0.8961], ["O", 0.2701, 0.1373, 1.0], ["La", 0.782, 0.5253, 0.7673], ["La", 0.5483, 0.2301, 0.1886], ["O", 0.8655, 0.553, 0.9625], ["O", 0.8865, 0.6531, 0.3414], ["La", 0.9077, 0.0381, 0.755], ["O", 0.302, 0.6607, 0.8849], ["La", 0.1661, 0.1642, 0.4297], ["O", 0.7374, 0.739, 0.0698], ["La", 0.2201, 0.3064, 0.1277], ["La", 0.532, 0.3347, 0.5657], ["La", 0.9022, 0.2767, 0.2751], ["O", 0.3953, 0.3616, 0.1843], ["O", 0.8038, 0.922, 0.6167], ["O", 0.7592, 0.2889, 0.4453], ["O", 0.3663, 0.1434, 0.299], ["La", 0.1096, 0.3217, 0.7726], ["O", 0.6365, 0.4158, 0.2406], ["O", 0.3772, 0.8837, 0.8689], ["Ta", 0.867, 0.7728, 0.6549], ["O", 0.5669, 0.5035, 0.4711], ["O", 0.765, 0.967, 0.027], ["O", 0.9455, 0.6266, 0.6992], ["O", 0.5259, 0.6913, 0.8762], ["La", 0.7318, 0.0603, 0.4694], ["O", 0.6158, 0.0562, 0.7882], ["O", 0.4696, 0.5935, 0.0953], ["O", 0.5576, 0.9196, 0.4713], ["O", 0.4341, 0.5961, 0.677], ["O", 0.2709, 0.7742, 0.6671], ["O", 0.9333, 0.4202, 0.4476], ["O", 0.3902, 0.8799, 0.2994], ["Ta", 0.3057, 0.5453, 0.5724], ["O", 0.324, 0.1115, 0.7762], ["O", 0.6793, 0.3819, 0.682], ["O", 0.0648, 0.6501, 0.9739], ["O", 0.1031, 0.7393, 0.3217], ["O", 0.9972, 0.1187, 0.159]]}, "structure_after_r2scan": {"lattice_angstrom": [[11.543, 0.37, -0.032], [0.37, 11.708, -0.112], [-0.032, -0.112, 11.301]], "sites_fractional": [["O", 0.7763, 0.149, 0.1508], ["La", 0.7416, 0.5195, 0.402], ["O", 0.0735, 0.3606, 0.9765], ["O", 0.9616, 0.8467, 0.175], ["La", 0.6883, 0.2677, 0.8336], ["O", 0.2505, 0.487, 0.7205], ["O", 0.511, 0.8383, 0.692], ["O", 0.1035, 0.2969, 0.3077], ["O", 0.1621, 0.5928, 0.5272], ["O", 0.7473, 0.6805, 0.5679], ["O", 0.3259, 0.3451, 0.931], ["O", 0.0136, 0.9737, 0.9922], ["O", 0.6516, 0.4622, 0.8892], ["La", 0.6432, 0.8532, 0.2289], ["La", 0.6884, 0.5611, 0.0742], ["La", 0.2104, 0.0221, 0.91], ["O", 0.7954, 0.1791, 0.6499], ["Ta", 0.8947, 0.2992, 0.5825], ["O", 0.6091, 0.6777, 0.3054], ["O", 0.5012, 0.311, 0.7586], ["La", 0.907, 0.7707, 0.9718], ["La", 0.3752, 0.7702, 0.0649], ["La", 0.4383, 0.4963, 0.8805], ["O", 0.9796, 0.8351, 0.7675], ["O", 0.9745, 0.8073, 0.5183], ["O", 0.0711, 0.2846, 0.5845], ["O", 0.8131, 0.9055, 0.3476], ["O", 0.5202, 0.8821, 0.0682], ["O", 0.2131, 0.9137, 0.1032], ["O", 0.1501, 0.4934, 0.1657], ["Ta", 0.021, 0.495, 0.0512], ["La", 0.1223, 0.6589, 0.7616], ["O", 0.5603, 0.0505, 0.2766], ["La", 0.225, 0.8103, 0.4522], ["O", 0.304, 0.0, 0.5012], ["O", 0.4952, 0.1391, 0.499], ["La", 0.4533, 0.5287, 0.2836], ["Ta", 0.8756, 0.0807, 0.0357], ["O", 0.9245, 0.36, 0.7398], ["O", 0.0935, 0.9618, 0.3413], ["O", 0.9277, 0.1685, 0.4584], ["O", 0.8727, 0.1841, 0.9185], ["Ta", 0.4231, 0.0191, 0.3669], ["Ta", 0.9451, 0.7931, 0.3536], ["O", 0.5564, 0.2582, 0.9933], ["O", 0.3472, 0.4082, 0.4916], ["Ta", 0.0744, 0.9554, 0.1762], ["La", 0.0675, 0.5104, 0.3554], ["Ta", 0.4254, 0.2083, 0.8985], ["O", 0.9232, 0.4588, 0.1845], ["O", 0.0875, 0.1114, 0.7757], ["Ta", 0.3947, 0.7527, 0.7727], ["O", 0.3644, 0.6534, 0.448], ["La", 0.4416, 0.0302, 0.6572], ["La", 0.5504, 0.7306, 0.5109], ["O", 0.7735, 0.7491, 0.8], ["La", 0.6148, 0.8797, 0.8939], ["O", 0.3394, 0.1358, 0.0167], ["La", 0.7925, 0.5326, 0.7597], ["La", 0.5811, 0.2396, 0.2041], ["O", 0.8712, 0.5503, 0.9682], ["O", 0.8839, 0.6538, 0.3404], ["La", 0.9196, 0.0341, 0.7531], ["O", 0.2983, 0.6743, 0.8837], ["La", 0.1468, 0.1527, 0.4407], ["O", 0.735, 0.7546, 0.0663], ["La", 0.2438, 0.2909, 0.1501], ["La", 0.5493, 0.3274, 0.5435], ["La", 0.8945, 0.2695, 0.2789], ["O", 0.4075, 0.3492, 0.2264], ["O", 0.7896, 0.9274, 0.6317], ["O", 0.6945, 0.2491, 0.391], ["O", 0.3121, 0.1271, 0.3004], ["La", 0.142, 0.3085, 0.7744], ["O", 0.6521, 0.4344, 0.2258], ["O", 0.3593, 0.8959, 0.8597], ["Ta", 0.8569, 0.774, 0.6529], ["O", 0.559, 0.5064, 0.4659], ["O", 0.7901, 0.9722, 0.9557], ["O", 0.9464, 0.6244, 0.6823], ["O", 0.5172, 0.7055, 0.8852], ["La", 0.7197, 0.0584, 0.4662], ["O", 0.5464, 0.0879, 0.8297], ["O", 0.4671, 0.5843, 0.0854], ["O", 0.5551, 0.9234, 0.4664], ["O", 0.4398, 0.6048, 0.6769], ["O", 0.2626, 0.7688, 0.6615], ["O", 0.9114, 0.4024, 0.4467], ["O", 0.3869, 0.8742, 0.3053], ["Ta", 0.3137, 0.5425, 0.5718], ["O", 0.3152, 0.1543, 0.7773], ["O", 0.7438, 0.3994, 0.6036], ["O", 0.0708, 0.63, 0.9728], ["O", 0.1001, 0.7248, 0.3206], ["O", 0.0071, 0.1109, 0.1622]]}, "run_times": ["r²SCAN and HSE06 on the channel's crystal in our DFT code (8 atoms): 8 s on 16 vCPUs (Intel Xeon).", "melt, quench and vibrations of the glass with PET-MAD, 6 runs (95 atoms): 2,157 to 3,503 s each on 4 vCPUs (AMD EPYC).", "r²SCAN relaxation of the glass in our DFT code, 6 runs (95 atoms): 153 to 1,189 s each on 16 vCPUs (AMD EPYC, Intel Xeon).", "levels of the glass in our DFT code, once with HSE06 and twice with dielectric-dependent PBE0, 6 runs (95 atoms): 379 to 467 s each on 16 vCPUs (AMD EPYC, Intel Xeon).", "melt and quench of the insulator on the channel with PET-MAD, 10 runs (264 atoms): 1,198 to 1,435 s each on 16 vCPUs (AMD EPYC).", "r²SCAN relaxation of the stack in our DFT code, 10 runs (360 atoms): 215 to 1,100 s each on 16 vCPUs (AMD EPYC, Intel Xeon)."]}